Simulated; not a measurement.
{"material": "amorphous Fe₆₈B₂₆Ta₆", "nominal_atomic_percent": {"B": 26.0, "Fe": 68.0, "Ta": 6.0}, "how_its_cells_were_made": "The learned potential PET-OMat-S 1.0 cooled 4 melts of about 100 atoms (starting temperature 2500 to 2700 K) at 69 to 74 K/ps, with its pressure corrected to DFT's, to 45% of their starting temperature, and then to 300 K in a few ps. VASP, in r²SCAN at one k-point, with collinear spin from a ferromagnetic start, then relaxed each glass's atoms and volume at 0 K. So fast a quench leaves more disorder than a real glass has, and the composition may really crystallise or unmix.", "cell": "Number 1 of 4. One cell's values scatter about the glass's.", "atoms_in_the_cell": {"B": 26, "Fe": 68, "Ta": 6}, "structure": {"method": "A learned potential's quench, relaxed in r²SCAN by VASP.", "cubic_cell_side_angstrom": 10.16, "positions_angstrom": {"B": [[5.74, 9.82, 9.54], [8.57, 9.79, 7.87], [9.59, 6.82, 7.16], [7.45, 2.23, 4.86], [9.94, 0.34, 6.95], [7.66, 2.75, 0.58], [4.86, 3.82, 4.7], [6.67, 8.3, 9.48], [0.65, 6.25, 3.46], [6.4, 6.87, 6.94], [8.74, 0.97, 4.48], [2.32, 7.85, 5.97], [8.57, 8.36, 1.81], [2.78, 4.67, 9.12], [3.8, 7.85, 4.85], [4.78, 0.94, 5.68], [2.02, 0.26, 3.77], [6.78, 3.7, 7.65], [0.44, 2.43, 8.35], [2.41, 8.0, 1.42], [7.02, 6.01, 4.02], [10.1, 3.88, 7.38], [4.71, 6.24, 2.05], [5.88, 9.67, 3.09], [7.85, 3.51, 2.13], [3.72, 6.22, 8.7]], "Fe": [[7.89, 7.85, 7.83], [8.13, 1.47, 6.89], [9.03, 3.01, 3.9], [8.59, 2.96, 8.78], [1.33, 9.81, 5.64], [6.47, 4.18, 9.64], [7.7, 0.88, 10.01], [6.58, 7.46, 2.54], [6.7, 3.9, 3.87], [2.1, 6.49, 10.07], [8.77, 7.33, 3.68], [3.68, 9.5, 6.39], [6.09, 5.11, 6.05], [2.03, 8.23, 3.63], [0.25, 4.8, 5.4], [9.96, 6.7, 9.31], [8.6, 4.72, 0.44], [0.51, 1.53, 3.57], [6.44, 5.21, 1.9], [4.28, 8.14, 2.77], [6.64, 0.42, 4.98], [5.74, 2.99, 1.46], [2.74, 8.16, 8.15], [7.44, 1.46, 2.56], [5.92, 6.22, 8.78], [6.88, 9.3, 1.15], [9.88, 0.7, 9.04], [3.96, 2.8, 9.9], [6.0, 1.96, 8.82], [4.38, 5.16, 0.34], [8.83, 5.13, 3.08], [4.0, 1.81, 7.45], [0.42, 5.39, 1.47], [1.76, 0.76, 7.69], [3.97, 10.04, 4.01], [8.3, 5.32, 8.1], [0.39, 8.59, 7.59], [2.16, 9.95, 1.79], [5.84, 2.65, 6.11], [10.15, 9.43, 3.57], [0.65, 4.3, 9.36], [8.19, 6.32, 5.77], [0.24, 2.19, 6.03], [5.26, 8.33, 7.96], [9.75, 0.08, 1.34], [0.34, 7.36, 5.34], [3.43, 4.45, 5.9], [1.4, 9.06, 9.88], [2.63, 6.14, 2.25], [7.7, 6.86, 0.41], [7.87, 9.47, 3.37], [1.34, 3.99, 3.38], [0.34, 7.73, 1.65], [8.71, 9.19, 5.75], [2.26, 3.93, 0.95], [4.21, 6.7, 6.62], [6.19, 0.11, 7.31], [2.06, 3.31, 7.53], [3.74, 0.08, 9.06], [4.61, 4.23, 7.97], [2.43, 6.13, 4.69], [5.23, 1.93, 3.73], [2.73, 1.99, 2.41], [4.85, 5.94, 4.07], [1.86, 1.51, 10.04], [8.89, 8.8, 9.8], [8.28, 3.82, 6.12], [3.96, 4.06, 2.87]], "Ta": [[9.96, 2.67, 1.31], [2.84, 2.13, 5.09], [4.45, 7.87, 0.26], [6.12, 8.09, 5.05], [4.77, 0.64, 1.32], [1.66, 5.92, 7.39]]}}, "density": {"method": "The volume that VASP's r²SCAN gave after the learned potential's quench.", "known_error": "Against 31 measured amorphous metals it was 3% high on average, and its root-mean-square error in a change was 9%.", "g_per_cm3": 8.18}}